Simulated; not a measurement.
{"formula": "Cs2LiTiSb2", "space_group": "Ibam", "property": "Mössbauer parameters", "of": {"nucleus": "121Sb"}, "method": {"name": "r²SCAN+rVV10", "program": "dft", "known_error": "In our tests its isomer shifts missed 16 measured ones by 0.5 mm/s on average, and its quadrupole couplings missed 83 measured ones of various elements, three of them Sb's, by 10% in the median."}, "notes": ["The parameters are for atoms at rest. Velocities are for the γ ray of 37.13 keV. The coupling is eQVzz, for the ground level's tabulated quadrupole moment Q of −543 mb (Stone, IAEA, INDC(NDS)-0833, 2021).", "The hyperfine field rests on the calculated magnetic order, leaves out its orbital and dipolar parts, and isn't given as a value. At Sb in Pd₂MnSb it was 15% too large (Phys. Rev. C 13, OSTI 7362589).", "The isomer shift is against InSb, from the density at the nucleus by a straight line that is fitted to the measured shifts of 16 sites. In our tests that line put InSb itself at +0.47 mm/s, and not at zero. How well it ranks similar crystals hasn't been tested.", "Spin–orbit coupling is left out, which can move the gradients at and beside Sb. In our tests it moved some heavy elements' by next to nothing, and Bi's in Bi₂Se₃ by over half.", "The gradients are those of the magnetic state, whose order, uneven filling of the orbitals or slight distortion can give a site a gradient or an asymmetry that the structure's symmetry forbids.", "The remaining notes are on the crystal's structure and ground state.", "Without a U, the gap in r²SCAN+rVV10 of a compound with moments on an open d shell can be several times too narrow.", "r²SCAN+rVV10 can choose the wrong magnetic order, or give one to a crystal that really has none."], "structure": {"cell": {"a": 7.011, "b": 17.256, "c": 6.854}, "sites": [["Cs", "8j", 0.2232, 0.1789, 0], ["Li", "4a", 0, 0, 0.25], ["Ti", "4b", 0.5, 0, 0.25], ["Sb", "8j", 0.2287, 0.4157, 0]], "relaxed_in": "r²SCAN+rVV10", "starting_structure": "a guess, made by putting other elements into another crystal's structure, and relaxing or resizing it with learned potentials"}, "values": {"sites": {"Sb": {"isomer_shift_mm_per_s": 1.16, "quadrupole_coupling_mm_per_s": -4.28, "Vzz_1e21_V_per_m2": 9.77, "asymmetry": 0.52, "Vzz_axis": "at 89° to its shortest bond (to Ti)", "contact_hyperfine_field_T": null}}}, "ground_state": {"method": "r²SCAN+rVV10", "program": "dft", "energy_above_hull_meV_per_atom": 0, "magnetic_order": "antiferromagnetic"}, "notes_on_the_results": {"notes": ["At Sb the calculation gives a contact hyperfine field of size 3.3 to 3.5 T.", "By Löwdin's projections, Sb's valence shell holds 1.60 s and 4.09 p electrons, of which the p orbital along the axis of Vzz holds 1.37 electrons, and the two across it 1.36 each on average. These counts move charge from anions to cations, so they compare only between sites with like neighbours, and to about 0.03 electron. In our tests an imbalance of under 0.2 electron followed the gradient poorly. In a few test crystals an s electron was worth about −19 mm/s of shift, and a p electron +1."]}, "run_times": {"this_property": ["r²SCAN+rVV10 single point with electric field gradients (24 atoms, 64 k-points, spin-polarised): 82 s on 16 vCPUs (Intel Xeon).", "r²SCAN+rVV10 single point (24 atoms, 64 k-points, spin-polarised): 87 s on 16 vCPUs (Intel Xeon).", "Together these used 45 vCPU-minutes."]}}